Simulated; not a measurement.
{"formula": "NaP", "space_group": "P2_12_12_1", "property": "band gap", "method": {"name": "HSE06, without phonons or spin–orbit coupling, but for the values that name the coupling", "program": "dft", "known_error": "In our tests on 150 semiconductors to which it gave 1 to 4 eV, HSE06 missed the measured gap by 0.3 eV on average, and was up to about 1 eV too narrow in ionic ones."}, "notes": ["HSE06's band edges were sought on its k-mesh, at points where the ground state's bands lie at or near their edges, and where its own levels pointed to a narrower gap. So a place that symmetry doesn't fix is usually taken from those bands, and is only rough.", "Coordinates of k are in the reciprocal axes of the conventional cell."], "structure": {"cell": {"a": 5.605, "b": 6.02, "c": 10.084}, "sites": [["Na", "4a", 0.1149, 0.1125, 0.4185], ["Na", "4a", 0.1557, 0.3349, 0.7843], ["P", "4a", 0.1121, 0.5566, 0.5338], ["P", "4a", 0.1543, 0.1798, 0.1166]], "relaxed_in": "r²SCAN", "starting_structure": "a measured one from the Crystallography Open Database"}, "values": {"band_gap_eV": 1.55, "gap_type": "indirect", "valence_top_at": "near k = (0, 0.2, 0)", "conduction_bottom_at": "Γ", "least_direct_gap_eV": 1.59, "least_direct_gap_at": "Γ", "band_gap_with_spin_orbit_eV": 1.54}, "ground_state": {"method": "r²SCAN", "program": "dft", "energy_above_hull_meV_per_atom": 0, "band_gap_eV": 1.19, "magnetic_order": "none"}, "notes_on_the_results": {"notes": ["At their nearest, the two edges' k-points lie 0.21 Å⁻¹ apart.", "The gap with spin–orbit coupling is HSE06's, less the 0.01 eV that the coupling takes from the gap in r²SCAN on this structure."]}, "run_times": {"this_property": ["HSE06 single point with band energies (16 atoms, 75 k-points, bands at 3 k-points): 56 s on 16 vCPUs (AMD EPYC).", "r²SCAN+SOC single point with band energies (16 atoms, 36 k-points, with a search for the band edges over many further k-points): 60 s on 16 vCPUs (AMD EPYC).", "Together these used 31 vCPU-minutes.", "Of these, the runs added for a study of the band edges with spin–orbit coupling (methods run: r²SCAN+SOC) used 16 vCPU-minutes.", "A calculation may also rest on runs that weren't added for it."]}}